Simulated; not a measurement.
{"formula": "C17H18O", "space_group": "P-1", "property": "electric field gradients and quadrupole couplings", "method": {"name": "r²SCAN+rVV10", "program": "dft", "known_error": "In our tests on 74 crystals, 83 quadrupole couplings of various elements lay typically 10% from the measured ones, and within 25% four times in five, though small ones can be far off."}, "notes": ["The gradients are for atoms at rest. Vzz is the tensor's principal value of largest size. A coupling is the size of eQVzz/h, for the isotope's tabulated quadrupole moment Q (Stone, IAEA, INDC(NDS)-0833, 2021). A site's number counts its element's sites in the structure's order.", "Our tests had no ²H. Where water or a CH₃, NH₃ or NH₄ group turns, a measured coupling is an average, and can be far smaller.", "The remaining notes are on the crystal's structure and ground state.", "In a crystal of molecules, the gap in r²SCAN+rVV10 was typically 35 to 45% narrower than by G₀W₀ in our tests."], "caution": "Some of these results are doubtful; see the notes after them.", "structure": {"cell": {"a": 5.71, "b": 9.796, "c": 11.127, "alpha": 92.94, "beta": 92.05, "gamma": 90.86}, "sites": [["C", "2i", 0.0093, 0.1813, 0.4933], ["C", "2i", 0.0251, 0.2797, 0.4085], ["C", "2i", 0.0549, 0.7359, 0.943], ["C", "2i", 0.0591, 0.55, 0.2917], ["C", "2i", 0.0651, 0.6466, 0.205], ["C", "2i", 0.1989, 0.159, 0.5715], ["C", "2i", 0.2321, 0.3559, 0.3981], ["C", "2i", 0.2442, 0.4599, 0.3072], ["C", "2i", 0.247, 0.9065, 0.0926], ["C", "2i", 0.2562, 0.6566, 0.1307], ["C", "2i", 0.2579, 0.7614, 0.0354], ["C", "2i", 0.405, 0.2347, 0.5629], ["C", "2i", 0.4227, 0.3308, 0.4758], ["C", "2i", 0.4365, 0.471, 0.2339], ["C", "2i", 0.442, 0.5679, 0.147], ["C", "2i", 0.4451, 0.0788, 0.2451], ["C", "2i", 0.4669, 0.9551, 0.1614], ["H", "2i", 0.0808, 0.2845, 0.8043], ["H", "2i", 0.0893, 0.4537, 0.6502], ["H", "2i", 0.0563, 0.6317, 0.9031], ["H", "2i", 0.0665, 0.8073, 0.8708], ["H", "2i", 0.1136, 0.2491, 0.0149], ["H", "2i", 0.1227, 0.7029, 0.6524], ["H", "2i", 0.0958, 0.9181, 0.1499], ["H", "2i", 0.152, 0.8773, 0.5009], ["H", "2i", 0.1845, 0.0858, 0.6407], ["H", "2i", 0.2188, 0.9802, 0.0225], ["H", "2i", 0.3457, 0.0518, 0.3232], ["H", "2i", 0.3451, 0.158, 0.2017], ["H", "2i", 0.4238, 0.752, -0.0106], ["H", "2i", 0.3828, 0.8816, 0.7238], ["H", "2i", 0.4072, 0.4255, 0.9092], ["H", "2i", 0.4165, 0.6099, 0.5293], ["H", "2i", 0.418, 0.598, 0.7563], ["H", "2i", 0.4483, 0.7782, 0.3742], ["O", "2i", 0.3457, 0.1008, 0.8521]], "relaxed_in": "r²SCAN+rVV10", "starting_structure": "a measured one from the Crystallography Open Database"}, "values": {"sites": {"C1": {"Vzz_1e21_V_per_m2": 3.02, "asymmetry": 0.14}, "C2": {"Vzz_1e21_V_per_m2": 2.64, "asymmetry": 0.25}, "C3": {"Vzz_1e21_V_per_m2": 0.75, "asymmetry": 0.41}, "C4": {"Vzz_1e21_V_per_m2": 2.84, "asymmetry": 0.17}, "C5": {"Vzz_1e21_V_per_m2": 2.97, "asymmetry": 0.04}, "C6": {"Vzz_1e21_V_per_m2": 2.98, "asymmetry": 0.08}, "C7": {"Vzz_1e21_V_per_m2": 2.77, "asymmetry": 0.3}, "C8": {"Vzz_1e21_V_per_m2": 2.5, "asymmetry": 0.4}, "C9": {"Vzz_1e21_V_per_m2": 0.44, "asymmetry": 0.74}, "C10": {"Vzz_1e21_V_per_m2": 2.93, "asymmetry": 0.28}, "C11": {"Vzz_1e21_V_per_m2": -0.73, "asymmetry": 0.42}, "C12": {"Vzz_1e21_V_per_m2": 3.08, "asymmetry": 0.13}, "C13": {"Vzz_1e21_V_per_m2": 2.8, "asymmetry": 0.13}, "C14": {"Vzz_1e21_V_per_m2": 2.63, "asymmetry": 0.25}, "C15": {"Vzz_1e21_V_per_m2": 2.83, "asymmetry": 0.14}, "C16": {"Vzz_1e21_V_per_m2": -0.49, "asymmetry": 0.89}, "C17": {"Vzz_1e21_V_per_m2": 5.6, "asymmetry": 0.17}, "H1": {"Vzz_1e21_V_per_m2": 2.78, "asymmetry": 0.06, "isotope": "2H", "quadrupole_coupling_size_MHz": 0.192, "highest_NQR_line_MHz": 0.147}, "H2": {"Vzz_1e21_V_per_m2": 2.85, "asymmetry": 0.06, "isotope": "2H", "quadrupole_coupling_size_MHz": 0.197, "highest_NQR_line_MHz": 0.151}, "H3": {"Vzz_1e21_V_per_m2": 2.77, "asymmetry": 0.02, "isotope": "2H", "quadrupole_coupling_size_MHz": 0.192, "highest_NQR_line_MHz": 0.145}, "H4": {"Vzz_1e21_V_per_m2": 2.78, "asymmetry": 0.03, "isotope": "2H", "quadrupole_coupling_size_MHz": 0.192, "highest_NQR_line_MHz": 0.145}, "H5": {"Vzz_1e21_V_per_m2": 2.74, "asymmetry": 0.03, "isotope": "2H", "quadrupole_coupling_size_MHz": 0.189, "highest_NQR_line_MHz": 0.143}, "H6": {"Vzz_1e21_V_per_m2": 2.91, "asymmetry": 0.06, "isotope": "2H", "quadrupole_coupling_size_MHz": 0.201, "highest_NQR_line_MHz": 0.154}, "H7": {"Vzz_1e21_V_per_m2": 2.65, "asymmetry": 0.05, "isotope": "2H", "quadrupole_coupling_size_MHz": 0.183, "highest_NQR_line_MHz": 0.14}, "H8": {"Vzz_1e21_V_per_m2": 2.88, "asymmetry": 0.06, "isotope": "2H", "quadrupole_coupling_size_MHz": 0.199, "highest_NQR_line_MHz": 0.152}, "H9": {"Vzz_1e21_V_per_m2": 2.87, "asymmetry": 0.06, "isotope": "2H", "quadrupole_coupling_size_MHz": 0.198, "highest_NQR_line_MHz": 0.152}, "H10": {"Vzz_1e21_V_per_m2": 2.62, "asymmetry": 0.04, "isotope": "2H", "quadrupole_coupling_size_MHz": 0.181, "highest_NQR_line_MHz": 0.138}, "H11": {"Vzz_1e21_V_per_m2": 2.75, "asymmetry": 0.03, "isotope": "2H", "quadrupole_coupling_size_MHz": 0.19, "highest_NQR_line_MHz": 0.144}, "H12": {"Vzz_1e21_V_per_m2": 2.77, "asymmetry": 0.03, "isotope": "2H", "quadrupole_coupling_size_MHz": 0.192, "highest_NQR_line_MHz": 0.145}, "H13": {"Vzz_1e21_V_per_m2": 2.68, "asymmetry": 0.03, "isotope": "2H", "quadrupole_coupling_size_MHz": 0.185, "highest_NQR_line_MHz": 0.141}, "H14": {"Vzz_1e21_V_per_m2": 2.85, "asymmetry": 0.02, "isotope": "2H", "quadrupole_coupling_size_MHz": 0.197, "highest_NQR_line_MHz": 0.148}, "H15": {"Vzz_1e21_V_per_m2": 2.86, "asymmetry": 0.07, "isotope": "2H", "quadrupole_coupling_size_MHz": 0.197, "highest_NQR_line_MHz": 0.151}, "H16": {"Vzz_1e21_V_per_m2": 2.87, "asymmetry": 0.05, "isotope": "2H", "quadrupole_coupling_size_MHz": 0.198, "highest_NQR_line_MHz": 0.151}, "H17": {"Vzz_1e21_V_per_m2": 2.91, "asymmetry": 0.06, "isotope": "2H", "quadrupole_coupling_size_MHz": 0.201, "highest_NQR_line_MHz": 0.154}, "H18": {"Vzz_1e21_V_per_m2": 2.87, "asymmetry": 0.06, "isotope": "2H", "quadrupole_coupling_size_MHz": 0.198, "highest_NQR_line_MHz": 0.151}, "O": {"Vzz_1e21_V_per_m2": -18.1, "asymmetry": 0.31, "Vzz_axis": "at 89° to its shortest bond (to C)", "isotope": "17O", "quadrupole_coupling_size_MHz": 11.2, "highest_NQR_line_MHz": 3.31}}}, "ground_state": {"method": "r²SCAN+rVV10", "program": "dft", "energy_above_hull_meV_per_atom": 127, "magnetic_order": "none"}, "notes_on_the_results": {"notes": ["By Löwdin's projections, O's p orbital along the axis of Vzz holds 1.86 electrons, and the two across it 1.44 each on average. These counts move charge from anions to cations, so they compare only between sites with like neighbours, and to about 0.03 electron. In our tests such counts followed large changes of a gradient, but not always those of about 10%.", "Where the asymmetry is near 1, Vzz's sign and axis say little.", "The remaining notes are on the crystal's structure and ground state.", "Its volume ends 6% smaller than in the measured structure from which it began. The calculation leaves out thermal and zero-point expansion."]}, "run_times": {"this_property": ["r²SCAN+rVV10 single point with electric field gradients (72 atoms, 64 k-points): 29 s on 16 vCPUs (AMD EPYC).", "r²SCAN+rVV10 single point (72 atoms, 64 k-points): 39 s on 16 vCPUs (AMD EPYC).", "Together these used 18 vCPU-minutes."]}}